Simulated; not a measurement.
{"series": "Permittivity and gap: Ruddlesden–Popper Sr₂ZrO₄, as a (001) film under biaxial strain", "what_changes": "the strain", "about": "These values are gathered from the members' own records, and the series may have further members that aren't given here. A pair of members is compared in the methods that have both. The methods disagree on it if two put it in opposite orders, each by more than any stated margin, and it's otherwise too close to tell if one is within that margin. Signs are counted likewise. A percentage is null where the mean size is within the margin. Agreement between methods doesn't show that they're right.", "quantities": [{"quantity": "1000 over the static permittivity normal to the film", "methods_and_checks": ["DFT in VASP at 0 K, in small ordered cells, from structures that the learned potential PET-MAD proposed. Each functional has its own relaxations. A ferroelectric cell's permittivity is that of one frozen domain. So a dopant or strain that makes it more polar can lower it here, and yet raise it at room temperature, by bringing the Curie point nearer. No such permittivity has a check against measurements. Of the checks against measurements that bear on such cells, r²SCAN+rVV10 passed 2 and missed 1, as the members' records say."], "members": [{"member": "−2%", "r²SCAN+rVV10": 69.1, "PBEsol": 66.1, "LDA": 69.8}, {"member": "0%", "r²SCAN+rVV10": 68.1, "PBEsol": 65.1, "LDA": 68.6}, {"member": "+2%", "r²SCAN+rVV10": 73.7, "PBEsol": 71.0, "LDA": 74.7}], "agreement": {"margin": 0.7, "all methods": {"on_each_member's_sign": {"agree": 3, "disagree": 0}, "on_each_pair's_order": {"agree": 3, "disagree": 0}}, "PBEsol against r²SCAN+rVV10": {"on_each_member's_sign": {"agree": 3, "disagree": 0}, "on_each_pair's_order": {"agree": 3, "disagree": 0}, "mean_difference": -2.9, "mean_absolute_difference_as_percent_of_the_mean_size": 4.1, "mean_absolute_difference_in_changes_between_members_as_percent_of_their_mean_size": 5.4}, "LDA against r²SCAN+rVV10": {"on_each_member's_sign": {"agree": 3, "disagree": 0}, "on_each_pair's_order": {"agree": 3, "disagree": 0}, "mean_difference": 0.733, "mean_absolute_difference_as_percent_of_the_mean_size": 1.0, "mean_absolute_difference_in_changes_between_members_as_percent_of_their_mean_size": 8.9}}}, {"quantity": "1000 over the mean static permittivity", "methods_and_checks": ["DFT in VASP at 0 K, in small ordered cells, from structures that the learned potential PET-MAD proposed. Each functional has its own relaxations. A ferroelectric cell's permittivity is that of one frozen domain. So a dopant or strain that makes it more polar can lower it here, and yet raise it at room temperature, by bringing the Curie point nearer. No such permittivity has a check against measurements. Of the checks against measurements that bear on such cells, r²SCAN+rVV10 passed 2 and missed 1, as the members' records say."], "members": [{"member": "−2%", "r²SCAN+rVV10": 40.3, "PBEsol": 40.2, "LDA": 43.8}, {"member": "0%", "r²SCAN+rVV10": 46.2, "PBEsol": 42.9, "LDA": 46.5}, {"member": "+2%", "r²SCAN+rVV10": 41.8, "PBEsol": 37.9, "LDA": 42.6}], "agreement": {"margin": 0.5, "all methods": {"on_each_member's_sign": {"agree": 3, "disagree": 0}, "on_each_pair's_order": {"agree": 2, "disagree": 1}}, "PBEsol against r²SCAN+rVV10": {"on_each_member's_sign": {"agree": 3, "disagree": 0}, "on_each_pair's_order": {"agree": 2, "disagree": 1}, "mean_difference": -2.43, "mean_absolute_difference_as_percent_of_the_mean_size": 5.7, "mean_absolute_difference_in_changes_between_members_as_percent_of_their_mean_size": 64.4}, "LDA against r²SCAN+rVV10": {"on_each_member's_sign": {"agree": 3, "disagree": 0}, "on_each_pair's_order": {"agree": 2, "disagree": 1}, "mean_difference": 1.53, "mean_absolute_difference_as_percent_of_the_mean_size": 3.6, "mean_absolute_difference_in_changes_between_members_as_percent_of_their_mean_size": 54.2}}}, {"quantity": "the permittivity between fields of ±1 MV/cm normal to the film", "methods_and_checks": ["DFT in VASP at 0 K, in small ordered cells, from structures that the learned potential PET-MAD proposed. Each functional has its own relaxations. For such cells it has no check against measurements."], "members": [{"member": "−2%", "r²SCAN+rVV10": 14.5, "PBEsol": 15.1, "LDA": 14.3}, {"member": "0%", "r²SCAN+rVV10": 14.9, "PBEsol": 15.4, "LDA": 14.6}, {"member": "+2%", "r²SCAN+rVV10": 13.6, "PBEsol": 14.1, "LDA": 13.4}], "agreement": {"margin": 0.4, "all methods": {"on_each_member's_sign": {"agree": 3, "disagree": 0}, "on_each_pair's_order": {"agree": 2, "disagree": 0, "too_close_to_tell": 1}}, "PBEsol against r²SCAN+rVV10": {"on_each_member's_sign": {"agree": 3, "disagree": 0}, "on_each_pair's_order": {"agree": 2, "disagree": 0, "too_close_to_tell": 1}, "mean_difference": 0.533, "mean_absolute_difference_as_percent_of_the_mean_size": 3.7, "mean_absolute_difference_in_changes_between_members_as_percent_of_their_mean_size": 7.7}, "LDA against r²SCAN+rVV10": {"on_each_member's_sign": {"agree": 3, "disagree": 0}, "on_each_pair's_order": {"agree": 2, "disagree": 0, "too_close_to_tell": 1}, "mean_difference": -0.233, "mean_absolute_difference_as_percent_of_the_mean_size": 1.6, "mean_absolute_difference_in_changes_between_members_as_percent_of_their_mean_size": 7.7}}}, {"quantity": "the gap, in eV", "methods_and_checks": ["DFT in VASP at 0 K, in small ordered cells, from structures that the learned potential PET-MAD proposed. Each functional has its own relaxations, but for the hybrids and any G₀W₀, which are on the r²SCAN+rVV10 structures. Of the checks against measurements that bear on such cells, HSE06 passed 1 and missed none, as the members' records say."], "members": [{"member": "−2%", "r²SCAN+rVV10": 4.39, "PBEsol": 3.79, "LDA": 3.8, "HSE06": 5.47, "dielectric-dependent hybrid": 6.1}, {"member": "0%", "r²SCAN+rVV10": 3.9, "PBEsol": 3.31, "LDA": 3.29, "HSE06": 4.95, "dielectric-dependent hybrid": 5.59}, {"member": "+2%", "r²SCAN+rVV10": 3.72, "PBEsol": 3.15, "LDA": 3.12, "HSE06": 4.78, "dielectric-dependent hybrid": 5.43}], "agreement": {"margin": 0.02, "all methods": {"on_each_member's_sign": {"agree": 3, "disagree": 0}, "on_each_pair's_order": {"agree": 3, "disagree": 0}}, "PBEsol against r²SCAN+rVV10": {"on_each_member's_sign": {"agree": 3, "disagree": 0}, "on_each_pair's_order": {"agree": 3, "disagree": 0}, "mean_difference": -0.587, "mean_absolute_difference_as_percent_of_the_mean_size": 14.7, "mean_absolute_difference_in_changes_between_members_as_percent_of_their_mean_size": 4.5}, "LDA against r²SCAN+rVV10": {"on_each_member's_sign": {"agree": 3, "disagree": 0}, "on_each_pair's_order": {"agree": 3, "disagree": 0}, "mean_difference": -0.6, "mean_absolute_difference_as_percent_of_the_mean_size": 15.0, "mean_absolute_difference_in_changes_between_members_as_percent_of_their_mean_size": 3.0}, "HSE06 against r²SCAN+rVV10": {"on_each_member's_sign": {"agree": 3, "disagree": 0}, "on_each_pair's_order": {"agree": 3, "disagree": 0}, "mean_difference": 1.06, "mean_absolute_difference_as_percent_of_the_mean_size": 26.6, "mean_absolute_difference_in_changes_between_members_as_percent_of_their_mean_size": 4.5}, "dielectric-dependent hybrid against r²SCAN+rVV10": {"on_each_member's_sign": {"agree": 3, "disagree": 0}, "on_each_pair's_order": {"agree": 3, "disagree": 0}, "mean_difference": 1.7, "mean_absolute_difference_as_percent_of_the_mean_size": 42.5, "mean_absolute_difference_in_changes_between_members_as_percent_of_their_mean_size": 3.0}}}]}